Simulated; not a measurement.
{"formula": "FeIn2TeSe3", "space_group": "P1", "property": "phonon spectrum", "method": {"name": "harmonic phonons by finite displacements in r²SCAN+rVV10", "program": "The DFT code for the forces and phonopy 4.13 for the dynamical matrices, with our own scripts for the force constants, their interpolation and the sums", "known_error": "In our tests of r²SCAN on magnetic insulators, mostly with a U, the highest optical frequency at Γ, without any longitudinal shift, was typically 1% from the measured one and at worst 35% (17 crystals), and the entropy, which lacks the spins' part, up to 22% too low (4). Those tests had phonopy's usual interpolation, and not this one, which hasn't been tested against measurement. It's least sure for the softest sound waves, which it can make too stiff or too soft, and so for the displacements, above all in layers, chains or molecules."}, "notes": ["The force constants are from frozen waves at 8 distinct wavevectors, on a superlattice that is at least 11 Å across.", "The LO–TO splitting is from Born charges and ε∞ found by perturbation theory with PBEsol+U, on the crystal as relaxed in PBEsol+U, with a U of 3.5 eV on Fe, so the longitudinal modes and the highest frequency are less sure than the rest.", "The optical frequencies at Γ are without the shift of the longitudinal modes.", "The sums over the modes are given whether or not the crystal survives to each temperature, and leave out anharmonicity, thermal expansion and the spins' part.", "An instability between the calculated wavevectors could be missed, as could a weak one to a uniform strain.", "The Debye temperature is that of a Debye spectrum with the same mean frequency, and can lie far from the usual one, which rests on the sound waves.", "Wavevectors q are in the reciprocal axes of the conventional cell.", "The values leave out spin–orbit coupling.", "The remaining notes are on the crystal's structure and ground state.", "Without a U, the gap in r²SCAN+rVV10 of a compound with moments on an open d shell can be several times too narrow.", "r²SCAN+rVV10 can choose the wrong magnetic order, or give one to a crystal that really has none."], "structure": {"cell": {"a": 5.847, "b": 5.906, "c": 7.069, "alpha": 113.87, "beta": 113.42, "gamma": 90.78}, "sites": [["Fe", "1a", 0, 0, 0], ["In", "1a", 0.5098, 0.477, 0.9864], ["In", "1a", 0.7405, 0.2202, 0.4761], ["Te", "1a", 0.1338, 0.6439, 0.7159], ["Se", "1a", 0.3543, 0.3721, 0.2472], ["Se", "1a", 0.6225, 0.0757, 0.7346], ["Se", "1a", 0.9102, 0.8516, 0.2459]], "relaxed_in": "r²SCAN+rVV10", "starting_structure": "a calculated one from the Open Quantum Materials Database"}, "values": {"has_imaginary_modes": false, "highest_frequency_cm-1": 240, "optical_frequencies_at_gamma_cm-1": [61, 64, 66, 70, 81, 86, 121, 155, 163, 180, 187, 190, 197, 200, 202, 207, 218, 227], "highest_longitudinal_frequency_at_gamma_cm-1": 240, "frequencies_at_zone_boundary_cm-1": {"q = (1/2, 1/2, 0)": [28, 39, 45, 48, 53, 60, 70, 78, 97, 135, 153, 158, 178, 186, 193, 197, 202, 202, 209, 221, 227], "q = (1/2, 1/2, 1/2)": [30, 40, 42, 45, 50, 63, 66, 85, 91, 136, 156, 157, 175, 188, 192, 199, 200, 204, 210, 218, 229], "q = (1/2, 0, 1/2)": [32, 46, 56, 60, 64, 68, 70, 83, 85, 126, 141, 155, 177, 183, 194, 200, 204, 208, 212, 218, 233], "q = (1/2, 0, 0)": [35, 47, 52, 57, 63, 68, 74, 82, 88, 128, 140, 155, 175, 189, 192, 199, 204, 208, 216, 217, 229], "q = (0, 1/2, 1/2)": [35, 46, 54, 59, 64, 68, 75, 79, 85, 129, 139, 155, 177, 184, 193, 201, 203, 207, 209, 224, 229], "q = (0, 1/2, 0)": [36, 48, 54, 58, 62, 70, 75, 76, 87, 127, 140, 156, 177, 185, 195, 202, 204, 206, 209, 218, 231], "q = (0, 0, 1/2)": [43, 44, 50, 52, 55, 63, 69, 74, 75, 120, 153, 164, 181, 191, 193, 199, 202, 207, 210, 221, 236]}, "dispersion_cm-1": {"(ζ, 0, 0)": {"ζ = 0": [0, 0, 0, 61, 64, 66, 71, 81, 88, 121, 155, 164, 181, 189, 193, 199, 202, 202, 207, 227, 233], "ζ = 1/8*": [13, 18, 23, 61, 63, 66, 71, 80, 88, 122, 154, 162, 180, 189, 193, 199, 202, 204, 207, 227, 232], "ζ = 1/4*": [24, 33, 42, 56, 63, 68, 72, 80, 87, 123, 151, 158, 178, 190, 192, 199, 203, 206, 209, 224, 230], "ζ = 3/8*": [32, 44, 51, 56, 62, 69, 73, 81, 88, 125, 145, 156, 175, 189, 192, 199, 203, 207, 213, 221, 229], "ζ = 1/2": [35, 47, 52, 57, 63, 68, 74, 82, 88, 128, 140, 155, 175, 189, 192, 199, 204, 208, 216, 217, 229]}, "(0, ζ, 0)": {"ζ = 0": [0, 0, 0, 61, 64, 67, 70, 82, 88, 121, 155, 163, 182, 187, 190, 198, 202, 205, 213, 224, 230], "ζ = 1/8*": [13, 18, 23, 62, 62, 67, 71, 80, 87, 122, 154, 162, 181, 186, 192, 198, 201, 205, 213, 223, 230], "ζ = 1/4*": [25, 33, 42, 58, 64, 68, 71, 78, 87, 123, 150, 159, 179, 186, 194, 199, 201, 205, 213, 220, 230], "ζ = 3/8*": [33, 44, 51, 59, 63, 69, 73, 77, 87, 125, 144, 157, 178, 186, 195, 201, 202, 205, 211, 218, 231], "ζ = 1/2": [36, 48, 54, 58, 62, 70, 75, 76, 87, 127, 140, 156, 177, 185, 195, 202, 204, 206, 209, 218, 231]}, "(0, 0, ζ)": {"ζ = 0": [0, 0, 0, 61, 64, 67, 70, 81, 91, 121, 155, 164, 182, 189, 192, 197, 201, 203, 212, 220, 237], "ζ = 1/8*": [13, 14, 21, 60, 63, 66, 69, 80, 89, 122, 156, 162, 182, 189, 192, 198, 201, 203, 212, 220, 236], "ζ = 1/4*": [26, 28, 41, 58, 60, 62, 67, 77, 85, 122, 157, 160, 181, 190, 192, 199, 201, 205, 211, 220, 236], "ζ = 3/8*": [37, 38, 53, 55, 56, 61, 65, 75, 79, 121, 154, 163, 181, 191, 193, 199, 202, 206, 210, 220, 236], "ζ = 1/2": [43, 44, 50, 52, 55, 63, 69, 74, 75, 120, 153, 164, 181, 191, 193, 199, 202, 207, 210, 221, 236]}}, "density_of_states": {"bin_width_cm-1": 20, "percent_of_modes": [0, 6, 14, 16, 6, 0, 5, 9, 5, 13, 18, 7]}, "mean_frequency_cm-1": 133, "mean_frequency_by_element_cm-1": {"Fe": 167, "In": 120, "Te": 107, "Se": 140}, "debye_temperature_of_the_mean_frequency_K": 256, "widest_gap_cm-1": 21, "branch_groups": [{"branches": 9, "range_cm-1": [0, 99], "kinetic_energy_percent": {"Se": 37, "In": 35, "Te": 18}}, {"branches": 3, "range_cm-1": [120, 164], "kinetic_energy_percent": {"Se": 54, "Te": 30, "In": 12}}, {"branches": 9, "range_cm-1": [175, 240], "kinetic_energy_percent": {"Se": 45, "In": 27, "Fe": 22}}], "zero_point_energy_meV_per_atom": 24.8, "vibrational_free_energy_meV_per_atom": {"50 K": 23, "100 K": 17, "200 K": -9, "298 K": -46, "600 K": -203, "1000 K": -472}, "vibrational_entropy_J_per_K_mol_atoms": {"50 K": 7.3, "100 K": 17.1, "200 K": 31.5, "298 K": 40.9, "600 K": 57.9, "1000 K": 70.6}, "isochoric_heat_capacity_J_per_K_mol_atoms": {"50 K": 10.4, "100 K": 18.0, "200 K": 22.7, "298 K": 23.9, "600 K": 24.7, "1000 K": 24.8}, "isochoric_specific_heat_at_298_K_J_per_g_K": 0.257, "mean_on_site_force_constant_N_per_m": {"Fe": 107, "In": 130, "Te": 110, "Se": 111}, "rms_displacement_along_one_axis_at_298_K_Å": {"Fe": 0.125, "In": 0.126, "Te": 0.12, "Se": 0.122}, "rms_displacement_along_one_axis_at_0_K_Å": {"Fe": 0.051, "In": 0.043, "Te": 0.042, "Se": 0.047}, "rms_displacement_by_axis_at_298_K_Å": {"Fe": {"a": 0.123, "b": 0.12, "c": 0.125}, "In": {"a": 0.128, "b": 0.124, "c": 0.123}, "Te": {"a": 0.124, "b": 0.114, "c": 0.125}, "Se": {"a": 0.122, "b": 0.12, "c": 0.118}}}, "ground_state": {"method": "r²SCAN+rVV10", "program": "dft", "energy_above_hull_meV_per_atom": 36, "magnetic_order": "antiferromagnetic"}, "notes_on_the_results": {"notes": ["For the interpolation, each force constant, apart from the dipoles' part, which is summed by Ewald's method, is shared among its pair's periodic images, with weights that fall as the seventh power of their distance, and the shares are then adjusted to meet Born and Huang's conditions of rotational invariance and zero stress. That leaves the modes at the superlattice's own wavevectors as they were calculated.", "The zone's boundary is listed only where a wave doubles the cell. The softest mode there has 43% of its kinetic energy on In, 25% on Te and 25% on Se.", "The forces are those of its calculated antiferromagnetic order at 0 K.", "The dispersion's lines are in the reciprocal axes of the conventional cell, and run from Γ up to the wave that doubles the primitive cell. A point with * is interpolated, which is least sure for the lowest branches, and can make a real mode imaginary, or an imaginary one real. At ζ = 0 the longitudinal modes have their shift for that direction."]}, "run_times": {"this_property": ["r²SCAN+rVV10 single point, 190 runs (spin-polarised): from 34 s (14 atoms, 180 k-points) to 5.2 min (28 atoms, 90 k-points) on 16 vCPUs, summing to 5.1 h.", "PBEsol+U single point, 4 runs (14 atoms, spin-polarised): from 16 s (18 k-points, light settings) to 43 s (32 k-points) on 4 vCPUs (AMD EPYC), summing to 97 s.", "PBEsol+U single point (14 atoms, 120 k-points, spin-polarised): 53 s on 16 vCPUs (Intel Xeon).", "PBEsol+U search for the lowest filling of the orbitals, 2 runs (14 atoms, 8 k-points, spin-polarised, light settings): 24 to 28 s each on 4 vCPUs (AMD EPYC).", "PBEsol+U relaxation (14 atoms, 32 k-points, spin-polarised, 6 steps): 26 s on 16 vCPUs (AMD EPYC).", "PBEsol+U single point with band energies, 2 runs (14 atoms, 120 k-points, spin-polarised): 28 s (bands at 7 k-points) and 65 s (bands at 113 k-points) on 16 vCPUs (AMD EPYC).", "PBEsol+U DFPT permittivity and Born charges with their ground state (14 atoms, 72 k-points, 576-point k-mesh for the field's response in a reduced basis, spin-polarised): 12 min on 32 vCPUs (Intel Xeon).", "phonopy, phonon spectrum and thermal properties from given force constants (7 atoms): 3 s on 4 vCPUs (AMD EPYC).", "phonopy, phonon spectrum and thermal properties from given force constants (7 atoms): 11 s on 1 vCPU (Intel Xeon).", "phonopy, phonon density of states from given force constants (7 atoms): 4 s on 1 vCPU (Intel Xeon).", "phonopy, phonon dispersion from given force constants (7 atoms): 1 s on 1 vCPU (Intel Xeon).", "Together these used 90 vCPU-hours."]}}